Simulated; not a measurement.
{"property": "how strain changes a point defect's energies", "host": "rock-salt ZrN", "formula": "ZrN", "defect": "O on a site of N", "symbol": "O_N", "method": "Plane-wave PAW DFT, in a supercell of 128 sites with 6×6×6 k-points, Methfessel–Paxton smearing of 0.2 eV and the defect's own symmetry, at 0 K and without vibrations, dispersion or spin–orbit coupling. It started on that site and was rattled and relaxed, and no other site was searched. PBEsol relaxed the atoms to 0.005 eV/Å without strain, and to 0.01 at each strain of the series. r²SCAN and RPBE each moved the atoms again, without strain. Each method has its own lattice and elastic constants, and its cutoff's middle is 510 eV in PBEsol, 570 eV in r²SCAN and 510 eV in RPBE. Each relaxed cell was searched for lower electronic states of that symmetry. A strained one starts from the unstrained structure and magnetic order, so another form may come lower under strain. Dipoles come from the stress less the perfect supercell's, averaged over the defect's own symmetry.", "known_error": "On about 4×4×4 k-points the main method (PBEsol, or RPBE in Fe, Co and Ni) missed 63 measured volumes of solutes and vacancies in elemental metals by just over 25% of their mean size on average, with every clear sign right, which narrowly fails a mark that was set beforehand. It was worst in iron and for both vacancies that were checked, whose contractions came out about twice the measured ones. No compound was checked. The series' departures from straight lines depend on the k-mesh, and are unsure.", "definitions": "Strain and stress are positive in tension. The conventional cell's a lies along x and its b in the plane of x and y, and tensors are listed as xx, yy, zz, yz, xz and xy. The elastic dipole is minus the formation energy's slope in the strain, with the atoms' chemical potentials fixed. The relaxation volume is that energy's slope in the pressure, where 1 Å³ is 6.24 meV/GPa. It's the crystal's change of volume at a fixed number of sites. An atom's listed neighbours are only its nearest, and may leave out bonds that are over about a tenth longer. Under biaxial strain the crystal is a film on the named plane with a free face, and under uniaxial stress a bar along the named direction with free sides, both by linear elasticity.", "notes": [], "host_crystal": {"space_group": "Fm-3m", "a_b_c_Å": {"PBEsol": [4.552, 4.552, 4.552], "r²SCAN": [4.586, 4.586, 4.586], "RPBE": [4.619, 4.619, 4.619]}, "volume_per_atom_Å3": {"PBEsol": 11.79, "r²SCAN": 12.06, "RPBE": 12.32}, "bulk_modulus_GPa": {"PBEsol": 269, "r²SCAN": 262, "RPBE": 237}, "elastic_constants_in_PBEsol_GPa": {"C11": 582, "C12": 112, "C44": 124}}, "structure_in_PBEsol": {"point_group_within_0.04_Å": "m-3m", "in_words": "One O has 6 Zr at 2.34 Å, and lies on a site of N, which in the perfect crystal has 6 neighbours at a mean 2.28 Å.", "nearest_atoms_Å": ["O 0.00 0.00 0.00", "Zr -2.34 0.00 0.00", "Zr 0.00 0.00 -2.34", "Zr 0.00 2.34 0.00", "Zr 0.00 -2.34 0.00", "Zr 0.00 0.00 2.34", "Zr 2.34 0.00 0.00"]}, "Bader_charges_and_volumes_in_PBEsol": "O -1.47 e and 11.3 Å³; the perfect host's N -1.87 e and 12.0 Å³; the perfect host's Zr +1.87 e and 11.6 Å³", "elastic_dipole_eV": {"PBEsol": [0.3, 0.3, 0.3, 0.0, 0.0, 0.0], "r²SCAN": [0.5, 0.5, 0.5, 0.0, 0.0, 0.0], "RPBE": [1.0, 1.0, 1.0, 0.0, 0.0, 0.0]}, "relaxation_volume_Å3": {"PBEsol": 0.2, "r²SCAN": 0.3, "RPBE": 0.7}, "slopes_of_the_formation_energy": {"meV_per_%_of_biaxial_strain": {"(0 0 1)": {"PBEsol": -4, "r²SCAN": -8, "RPBE": -16}}, "meV_per_%_of_strain_under_uniaxial_stress": {"[1 0 0]": {"PBEsol": -2, "r²SCAN": -3, "RPBE": -6}}}, "agreement_of_the_methods": "Each of the defect's volumes and slopes has 3 methods. Of the 1 that aren't close to zero, they agree on every sign, and their range is a median 74% of the largest size.", "series_in_PBEsol": {"hydrostatic_pressure": {"volume_change_%": [-1.5, 0.0, 1.5], "pressure_GPa": [4.17, 0.0, -3.89], "defect": {"change_in_formation_energy_meV": [2, 0, -5], "mean_distance_from_O_to_its_6_nearest_Zr_Å": [2.326, 2.341, 2.357]}}, "biaxial_strain_on_(0 0 1)": {"strain_%": [-2.0, -1.0, 0.0, 1.0, 2.0], "stress_GPa": [-14.84, -6.95, 0.0, 6.1, 11.43], "volume_change_per_unit_strain": 1.61, "defect": {"change_in_formation_energy_meV": [-5, 1, 0, -6, -16], "mean_distance_from_O_to_its_6_nearest_Zr_Å": [2.309, 2.325, 2.341, 2.359, 2.378]}}, "uniaxial_stress_along_[1 0 0]": {"strain_%": [-1.0, 0.0, 1.0], "stress_GPa": [-5.77, 0.0, 5.15], "volume_change_per_unit_strain": 0.68, "defect": {"change_in_formation_energy_meV": [1, 0, -3], "mean_distance_from_O_to_its_6_nearest_Zr_Å": [2.334, 2.341, 2.349]}}}, "run_times": ["PBEsol relaxation, in the DFT code (128 atoms): 75 s on 32 vCPUs (AMD EPYC 9755).", "PBEsol relaxation and search for lower states of the perfect supercell, in the DFT code (128 atoms): 114 s on 32 vCPUs (Intel Xeon).", "PBEsol relaxation and search for lower states, in the DFT code (128 atoms): 352 s on 32 vCPUs (AMD EPYC).", "PBEsol relaxations and searches for lower states under strain of the perfect supercell, in the DFT code, 3 runs (128 atoms): 236 to 870 s each on 32 vCPUs (AMD EPYC, Intel Xeon).", "PBEsol relaxations and searches for lower states under strain, in the DFT code, 3 runs (128 atoms): 980 to 1,773 s each on 32 vCPUs (Intel Xeon).", "r²SCAN relaxation and search for lower states of the perfect supercell, in the DFT code (128 atoms): 167 s on 32 vCPUs (Intel Xeon).", "r²SCAN relaxation and search for lower states, in the DFT code (128 atoms): 693 s on 32 vCPUs (AMD EPYC 9755).", "RPBE relaxation and search for lower states of the perfect supercell, in the DFT code (128 atoms): 165 s on 32 vCPUs (Intel Xeon).", "RPBE relaxation and search for lower states, in the DFT code (128 atoms): 214 s on 32 vCPUs (AMD EPYC)."]}